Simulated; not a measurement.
{"formula": "ScPdSi", "space_group": "Pnma", "property": "phonon-limited electrical resistivity", "method": {"name": "Harmonic phonons and their coupling to the electrons by linear response in r²SCAN, without spin–orbit coupling, and then the Boltzmann equation, whose result our own script scales to the converged plasma energy", "program": "dft", "known_error": "In our tests it gave 0.35 to 1.6 times the measured resistivities of 37 compounds, and typically 0.85 times."}, "notes": ["The mesh of phonons stands for a supercell 11 Å wide. The electrons' smearing of 0.4 eV, with which the phonons were calculated, can hide a weak charge-density wave. For the sums over the Fermi surface, the phonons and their coupling were interpolated onto a much denser mesh.", "The resistivity that is given without an axis is the inverse of the conductivity's mean over directions, the mean free path is a mean too, and the plasma energy a root mean square.", "In our tests on 20 superconductors, λ in r²SCAN was typically 1.5 times the value inferred from experiment."], "caution": "Some of these results are doubtful; see the notes after them.", "structure": {"cell": {"a": 6.574, "b": 4.071, "c": 7.412}, "sites": [["Sc", "4c", 0.0085, 0.25, 0.1941], ["Pd", "4c", 0.1711, 0.25, 0.573], ["Si", "4c", 0.283, 0.25, 0.893]], "relaxed_in": "r²SCAN", "starting_structure": "a calculated one from the Materials Project"}, "values": {"resistivity_300K_microohm_cm": 72, "resistivity_by_axis_300K_microohm_cm": {"a": 100, "b": 42, "c": 120}, "resistivity_rise_300K_percent_per_K": 0.36, "resistivity_77K_microohm_cm": 12, "resistivity_of_8nm_wire_along_best_of_three_axes_300K_microohm_cm": 52, "current_weighted_mean_free_path_300K_nm": 3.1, "drude_lifetime_300K_fs": 6.8, "electronic_thermal_conductivity_by_wiedemann_franz_300K_W_per_m_K": 10, "plasma_energy_eV": 3.2, "plasma_energy_by_axis_eV": {"a": 2.5, "b": 4.3, "c": 2.4}, "root_mean_square_fermi_speed_1e6_m_per_s": 0.36, "states_of_both_spins_at_fermi_level_per_eV_per_atom": 0.49, "electron_phonon_coupling_lambda": 0.62, "transport_electron_phonon_coupling": 0.65, "phonon_energy_below_which_half_of_the_transport_coupling_lies_meV": 14, "phonon_energy_below_which_half_of_the_resistivity_at_77K_lies_meV": 12}, "ground_state": {"method": "r²SCAN", "program": "dft", "energy_above_hull_meV_per_atom": 0, "magnetic_order": "none"}, "notes_on_the_results": {"notes": ["In μΩ cm, the resistivity is 1207 times the transport coupling, λ_tr, over the square of the plasma energy in eV, times 0.96 for how fully 300 K excites the phonons, and times 0.96 for the rest: the current favours the states that scatter least, and the bands change within kT of the Fermi level. The rise with temperature and the value at 77 K are by Ziman's formula, which at 77 K lay 10 to 80% above the full Boltzmann equation in our tests.", "The wire is a square one along b, the best of three directions at right angles, whose walls scatter every electron diffusely. Wires in other directions may differ: in our two tests on cubic metals, they gave up to 7% more in NiAl, and about twice as much in ReO₃.", "The mean free path isn't scaled to the converged plasma energy, and its convergence with the mesh for the Fermi surface wasn't checked. With an eighth of the points on the mesh for the Fermi surface, the resistivity comes out within 1%, and the wire's differs by 1%. The full mesh's density of states is within 3% of the converged one. The phonons' own mesh wasn't refined. At q = (0, 0, 0.5), q = (0, 0.5, 0.5), q = (0.5, 0, 0.5) and q = (0.5, 0.5, 0.5) in the reciprocal axes of the cell that is given, where a distortion would double the primitive cell, the phonons are merely interpolated, so an instability there could be missed."]}, "run_times": {"this_property": ["r²SCAN single point, 2 runs (12 atoms): 11 s (54 k-points) and 34 s (450 k-points) on 4 vCPUs (AMD EPYC).", "r²SCAN relaxation (12 atoms, 180 k-points, 3 steps): 11 s on 16 vCPUs (AMD EPYC).", "r²SCAN DFPT electron–phonon coupling with its ground state, Boltzmann resistivity and Eliashberg equations (12 atoms, 216 k-points, 8-point q-mesh, 4,096-point fine k- and q-mesh): 47 min on 60 vCPUs (Intel Xeon).", "Together these used 47 vCPU-hours."]}}